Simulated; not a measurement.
{"formula": "YRh3B", "space_group": "Pm-3m", "property": "plasma frequency and Fermi velocity", "method": {"name": "r²SCAN", "program": "The DFT code and BoltzTraP2 26.3.1", "known_error": "In our tests on 28 metals, its plasma frequencies missed the measured ones by 13% in the median and were mostly too high, most of all in the magnets Fe and FeSn, at 1.7 and 2.6 times the measured."}, "notes": ["BoltzTraP2 interpolated the bands from 280 irreducible k-points. The sums over the Fermi surface are at 300 K, without spin–orbit coupling. The plasma frequency is Drude's, unscreened. All electrons are taken to have one mean free path λ, which isn't calculated. Correlations that make electrons heavier are left out.", "These are the figures of the magnetic order that is given, and can change much with that order."], "caution": "The crystal's structure or ground state is in some doubt; see the notes after the results.", "structure": {"cell": {"a": 4.175}, "sites": [["Y", "1a", 0, 0, 0], ["Rh", "3c", 0, 0.5, 0.5], ["B", "1b", 0.5, 0.5, 0.5]], "relaxed_in": "r²SCAN", "starting_structure": "a measured one from the Crystallography Open Database"}, "values": {"plasma_frequency_eV": 3.54, "rms_fermi_velocity_1e5_m_per_s": 3.42, "resistivity_times_mean_free_path_1e-16_ohm_m2": 15.3, "spin_polarisation_of_current_percent": -30}, "ground_state": {"method": "r²SCAN", "program": "dft", "energy_above_hull_meV_per_atom": 0, "magnetic_order": "ferromagnetic", "kind_of_order_is_decided_in_this_method": false}, "notes_on_the_results": {"notes": ["The mean plasma frequency is 2.09 eV for the majority spin and 2.86 eV for the minority spin, which add in squares. In these sums the two spins have 0.31 and 0.29 states per eV and atom, with root-mean-square velocities of 2.80 and 3.99 × 10⁵ m/s. With one relaxation time, the current's spin polarisation is 30%, in favour of the minority spin.", "The remaining notes are on the crystal's structure and ground state.", "The magnetic order is undecided, since the lowest states are too close to rank with confidence. DFT often gives a metal weak moments that the real one lacks, so this one's may not be real."]}, "run_times": {"this_property": ["r²SCAN single point with band energies, 2 runs (5 atoms, 1,372 k-points, spin-polarised): 24 s (bands at 56 k-points) and 26 s (bands at 110 k-points) on 4 vCPUs (Intel Xeon).", "r²SCAN single point with band energies, 3 runs (5 atoms, 1,372 k-points, spin-polarised): from 6 s (bands at 320 k-points) to 13 s (bands at 280 k-points) on 16 vCPUs, summing to 28 s.", "BoltzTraP2, band interpolation and Boltzmann transport, 3 runs (5 atoms, 10 bands): from 6 s (56 irreducible k-points) to 8 s (280 irreducible k-points) on 4 vCPUs (Intel Xeon), summing to 20 s.", "Together these used 12 vCPU-minutes."]}}